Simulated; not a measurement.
{"material": "amorphous SiO₂/largely crystalline HfO₂ with an oxide layer of 50% La and 50% Lu", "family": "dipole layers between amorphous silica and largely crystalline hafnia", "design": {"dopant": "La", "codopant": "Lu", "share": 50}, "added_cations_1e14_per_cm2": {"La": 3.63, "Lu": 3.63}, "method": "Learned potentials made this structure. NEP89 quenched the two films, and PET-MAD relaxed them, and then, with every mass set to 25 u, melted the middle of the stack at 5000 K, held it at 3200 K for 4.5 ps, cooled it to 1400 K in 9 ps and then to 100 K, and relaxed it. r²SCAN at 500 eV (PAW, Γ point, dipole correction) then relaxed it for up to 12 steps, towards 0.12 eV/Å. Atoms tagged 0 stayed where the potentials put them, and those tagged 2 moved as one body. The undoped stacks' and crystalline oxides' values were calculated beforehand in the DFT code, with the same PAW files. A threshold shift is the vacuum step of a blank, which is the same stack with a layer of HfO₂, less this stack's.", "check_against_measurements": "This method missed its check: for six elements, differences between mean shifts were 0.32 V off, where 0.25 was allowed and predicting no change gives 0.44. That supports a large change's direction, and not its size. The other quantities are unchecked. No measured shift was compared for Lu.", "limits": "There is no silicon channel, gate metal or fixed charge, and the layer was put at the interface by hand. The potentials have no explicit long-range electrostatics. PET-MAD's energies favour large dipoles more than r²SCAN's do, so it probably exaggerates differences between layers. The slab's free faces can set its gap. The melt's height is fixed by an assumed volume for each oxide, which the added thickness mostly repeats.", "note": "This is one small glass. Its step scatters from glass to glass by 0.6 to 1.2 V, depending on the layer, so only the mean of many is a prediction. A state's shares are as the DFT code divides it among the atoms, and another division would give other shares.", "zero_of_the_shifts": "The blank only adds HfO₂ to HfO₂, which should shift nothing, yet its vacuum step lies 0.26 ± 0.05 V from that of the stack with no layer, for an unknown cause. So the zero of these shifts is unsure by about that much, and those from the blank were mostly more negative than the measured ones.", "threshold_shift_of_all_cells_V": {"mean": -0.413, "standard_error": 0.068, "cells": 128, "mean_from_the_stack_with_no_layer": -0.148}, "r2SCAN": {"vacuum_step_hafnia_less_silica_eV": -0.362, "slab_gap_eV": 4.12, "highest_filled_state_shares": {"O": 0.95, "Si": 0.0, "Hf": 0.05, "La": 0.0, "Lu": 0.0}, "lowest_empty_state_shares": {"O": 0.54, "Si": 0.02, "Hf": 0.22, "La": 0.13, "Lu": 0.09}, "threshold_shift_V": -1.003, "largest_force_left_eV_per_angstrom": 0.066, "dopants": {"La": {"effective_coordination_number": 5.4, "oxygen_bond_angstrom": 2.441, "share_of_its_oxygens_on_Si": 0.33, "share_of_its_oxygens_on_Hf": 0.72}, "Lu": {"effective_coordination_number": 4.89, "oxygen_bond_angstrom": 2.191, "share_of_its_oxygens_on_Si": 0.42, "share_of_its_oxygens_on_Hf": 0.68}}, "Si_O_Si_bridges": 41, "oxygens_on_one_Si": 14, "O_O_bonds": 0}, "structure_from_the_learned_potentials": {"cell_angstrom": [10.5, 10.5, 29.0], "elements": "O O O O O Si Si O Si Si Si Si O O O O O O Si O O O Si O Si Si O Si Si O O O O O O Si O O O O Si O O O O Si Si Si O O O Si Si Si O O O O O O O Si O O O Si O O Si Si O O Hf O O O Hf Hf O O O O Hf O O Hf O O Hf O Hf O O O Hf O O O O O Hf Hf O O O O O O O Hf O O O O O O O Hf Hf Hf Hf O O O O O Hf O O Hf Hf O O Hf Hf O O Hf Hf O Hf Hf O O O O La O O O La La O O O La O O Lu Lu O Lu Lu O", "tags": "00011101110100101100001110110011101000110001010010101100001001111000111112211211212111211122221112222112222221121112112221112222221211211211122111111111111111111111", "positions_angstrom": [[0.65, 7.372, 8.473], [7.923, 1.244, 8.702], [8.606, 9.774, 5.689], [5.17, 2.901, 12.827], [3.184, 10.048, 10.345], [7.461, 7.287, 9.781], [7.054, 9.508, 6.132], [6.599, 8.523, 10.244], [8.337, 2.773, 9.02], [7.984, 4.751, 11.121], [3.577, 5.791, 7.064], [10.385, 1.334, 12.282], [9.646, 9.429, 7.997], [1.666, 3.479, 5.137], [9.038, 7.761, 10.033], [0.365, 2.667, 7.235], [2.736, 2.882, 13.086], [1.924, 6.463, 10.88], [6.63, 6.561, 6.867], [2.725, 1.775, 6.759], [2.504, 6.864, 6.465], [7.392, 6.573, 8.312], [3.867, 3.228, 11.924], [1.144, 0.862, 11.361], [8.906, 2.81, 16.064], [6.426, 0.661, 8.44], [5.671, 0.531, 9.867], [0.036, 3.692, 10.595], [10.016, 9.482, 6.429], [9.395, 3.806, 5.364], [9.836, 2.647, 9.595], [4.092, 2.552, 15.809], [4.849, 0.158, 12.325], [0.58, 0.2, 6.246], [6.827, 9.153, 20.212], [1.262, 1.297, 7.248], [8.175, 3.65, 7.677], [7.003, 2.709, 5.438], [7.481, 3.481, 10.234], [3.765, 4.616, 11.071], [0.353, 3.848, 6.089], [1.536, 0.612, 8.677], [5.041, 6.431, 7.156], [3.753, 2.068, 10.759], [3.737, 4.37, 6.318], [8.288, 7.95, 14.321], [5.783, 1.675, 5.747], [3.136, 2.977, 5.753], [7.982, 4.584, 12.718], [4.432, 2.27, 5.02], [8.993, 0.69, 11.897], [7.929, 3.869, 6.091], [2.572, 5.233, 10.103], [1.634, 10.457, 10.139], [6.676, 9.743, 7.705], [6.801, 7.912, 5.962], [5.627, 1.62, 7.382], [6.175, 0.134, 5.306], [9.571, 5.006, 10.704], [0.434, 5.36, 6.705], [0.163, 8.031, 6.012], [10.201, 8.449, 9.164], [0.651, 9.152, 10.284], [7.156, 6.074, 10.81], [8.541, 8.923, 15.632], [0.928, 6.899, 6.918], [2.892, 5.455, 8.496], [7.207, 5.324, 5.98], [4.342, 0.576, 10.841], [8.964, 5.113, 13.892], [1.49, 3.999, 10.067], [10.474, 2.998, 12.082], [6.888, 2.55, 18.57], [1.556, 0.208, 21.967], [10.301, 8.313, 23.977], [1.946, 4.567, 15.63], [9.641, 8.459, 17.623], [3.304, 1.624, 22.45], [10.398, 4.159, 19.276], [10.218, 1.258, 20.328], [6.805, 0.254, 23.922], [9.449, 8.304, 13.223], [10.302, 6.873, 22.453], [2.657, 8.39, 16.521], [5.124, 3.575, 18.314], [8.704, 5.501, 19.834], [5.052, 7.987, 22.163], [10.458, 2.538, 16.511], [0.014, 2.288, 18.561], [5.087, 6.365, 18.488], [5.053, 9.46, 23.552], [8.564, 5.459, 21.968], [3.303, 0.255, 23.923], [8.55, 7.985, 22.166], [4.365, 1.524, 14.161], [1.829, 1.485, 18.677], [8.379, 6.836, 18.328], [6.799, 8.313, 23.98], [5.052, 2.738, 22.16], [6.804, 5.503, 23.922], [5.053, 4.21, 23.551], [1.71, 5.418, 19.831], [8.654, 1.353, 18.31], [10.306, 5.504, 23.927], [3.303, 5.505, 23.925], [3.304, 8.315, 23.978], [8.564, 0.207, 21.968], [1.555, 5.457, 21.968], [10.305, 0.253, 23.925], [7.174, 0.059, 16.323], [7.152, 4.116, 19.846], [8.553, 2.736, 22.165], [3.268, 4.243, 20.027], [7.841, 9.417, 17.939], [2.287, 6.011, 17.876], [1.552, 7.986, 22.167], [6.808, 8.327, 13.765], [1.845, 6.569, 15.741], [3.301, 6.875, 22.452], [6.8, 6.874, 22.453], [1.553, 9.46, 23.553], [3.029, 0.13, 14.898], [3.047, 6.928, 20.231], [7.994, 3.573, 17.14], [5.058, 0.211, 21.967], [10.305, 3.063, 23.974], [8.553, 9.459, 23.552], [6.801, 3.064, 23.976], [1.556, 2.736, 22.163], [1.555, 4.209, 23.552], [8.299, 10.471, 19.899], [3.305, 3.064, 23.977], [6.828, 6.508, 20.36], [6.639, 7.884, 18.783], [6.802, 1.626, 22.452], [10.396, 6.504, 20.348], [5.961, 1.013, 17.578], [8.556, 4.209, 23.552], [3.506, 7.715, 18.261], [6.934, 1.479, 20.3], [5.2, 4.939, 19.895], [10.304, 1.622, 22.451], [5.054, 5.46, 21.966], [9.918, 9.124, 19.557], [9.213, 3.796, 14.79], [1.892, 7.68, 13.98], [3.636, 0.612, 17.399], [0.368, 9.985, 17.223], [0.111, 7.282, 16.334], [4.024, 6.307, 15.672], [0.808, 9.749, 15.044], [4.503, 8.414, 14.895], [0.012, 5.436, 13.459], [5.234, 8.678, 17.368], [3.071, 9.489, 19.051], [7.17, 9.865, 11.955], [8.229, 1.462, 15.488], [5.716, 0.142, 14.967], [0.974, 3.341, 14.244], [1.24, 10.168, 19.856], [8.296, 6.349, 14.675], [3.87, 4.477, 16.732], [0.656, 7.163, 12.343], [0.313, 1.244, 13.84]]}, "structure_after_r2SCAN": {"cell_angstrom": [10.5, 10.5, 29.0], "elements": "O O O O O Si Si O Si Si Si Si O O O O O O Si O O O Si O Si Si O Si Si O O O O O O Si O O O O Si O O O O Si Si Si O O O Si Si Si O O O O O O O Si O O O Si O O Si Si O O Hf O O O Hf Hf O O O O Hf O O Hf O O Hf O Hf O O O Hf O O O O O Hf Hf O O O O O O O Hf O O O O O O O Hf Hf Hf Hf O O O O O Hf O O Hf Hf O O Hf Hf O O Hf Hf O Hf Hf O O O O La O O O La La O O O La O O Lu Lu O Lu Lu O", "tags": "00011101110100101100001110110011101000110001010010101100001001111000111112211211212111211122221112222112222221121112112221112222221211211211122111111111111111111111", "positions_angstrom": [[0.65, 7.372, 8.473], [7.923, 1.244, 8.702], [8.606, 9.774, 5.689], [5.368, 2.933, 12.606], [3.18, 10.025, 10.354], [7.436, 7.3, 9.782], [7.054, 9.508, 6.132], [6.578, 8.538, 10.234], [8.358, 2.777, 9.028], [8.015, 4.784, 11.092], [3.577, 5.791, 7.064], [10.471, 1.457, 12.305], [9.646, 9.429, 7.997], [1.666, 3.479, 5.137], [9.013, 7.789, 10.022], [0.365, 2.667, 7.235], [2.931, 2.995, 13.042], [2.107, 6.541, 10.853], [6.63, 6.561, 6.867], [2.725, 1.775, 6.759], [2.504, 6.864, 6.465], [7.392, 6.573, 8.312], [3.996, 3.253, 11.813], [1.177, 0.878, 11.367], [9.162, 3.07, 16.001], [6.426, 0.661, 8.44], [5.661, 0.526, 9.848], [0.062, 3.758, 10.55], [10.016, 9.482, 6.429], [9.395, 3.806, 5.364], [9.871, 2.667, 9.578], [4.39, 2.775, 15.693], [4.885, 0.163, 12.303], [0.58, 0.2, 6.246], [7.108, 9.428, 20.097], [1.262, 1.297, 7.248], [8.175, 3.65, 7.677], [7.003, 2.709, 5.438], [7.509, 3.473, 10.252], [3.894, 4.628, 10.955], [0.353, 3.848, 6.089], [1.536, 0.612, 8.677], [5.041, 6.431, 7.156], [3.755, 2.053, 10.709], [3.737, 4.37, 6.318], [8.552, 8.179, 14.226], [5.783, 1.675, 5.747], [3.136, 2.977, 5.753], [8.12, 4.713, 12.694], [4.432, 2.27, 5.02], [9.058, 0.852, 11.944], [7.929, 3.869, 6.091], [2.648, 5.262, 10.094], [1.638, 10.469, 10.143], [6.676, 9.743, 7.705], [6.801, 7.912, 5.962], [5.627, 1.62, 7.382], [6.175, 0.134, 5.306], [9.566, 5.042, 10.577], [0.434, 5.36, 6.705], [0.163, 8.031, 6.012], [10.195, 8.445, 9.165], [0.656, 9.155, 10.281], [7.128, 6.067, 10.78], [8.772, 9.142, 15.542], [0.928, 6.899, 6.918], [2.892, 5.455, 8.496], [7.207, 5.324, 5.98], [4.34, 0.56, 10.833], [9.166, 5.315, 13.777], [1.529, 4.071, 10.074], [10.566, 3.102, 12.05], [7.172, 2.83, 18.475], [1.849, 0.501, 21.844], [10.594, 8.606, 23.854], [2.202, 4.775, 15.523], [9.908, 8.699, 17.536], [3.597, 1.917, 22.327], [10.701, 4.422, 19.158], [10.512, 1.533, 20.205], [7.098, 0.548, 23.799], [9.731, 8.532, 13.161], [10.595, 7.166, 22.33], [2.938, 8.6, 16.403], [5.417, 3.857, 18.204], [8.993, 5.764, 19.719], [5.345, 8.28, 22.04], [10.731, 2.787, 16.39], [0.308, 2.551, 18.454], [5.388, 6.64, 18.369], [5.346, 9.754, 23.429], [8.857, 5.752, 21.845], [3.596, 0.548, 23.8], [8.843, 8.278, 22.043], [4.62, 1.691, 14.088], [2.119, 1.744, 18.545], [8.66, 7.097, 18.212], [7.092, 8.606, 23.857], [5.346, 3.032, 22.037], [7.097, 5.797, 23.799], [5.346, 4.503, 23.428], [1.996, 5.672, 19.727], [8.946, 1.632, 18.203], [10.599, 5.797, 23.804], [3.596, 5.798, 23.802], [3.597, 8.608, 23.855], [8.857, 0.5, 21.845], [1.848, 5.75, 21.845], [10.598, 0.546, 23.802], [7.43, 0.296, 16.227], [7.426, 4.391, 19.751], [8.846, 3.029, 22.042], [3.553, 4.499, 19.913], [8.136, 9.692, 17.843], [2.568, 6.256, 17.761], [1.845, 8.279, 22.044], [7.07, 8.522, 13.643], [2.12, 6.774, 15.664], [3.594, 7.168, 22.329], [7.094, 7.168, 22.33], [1.846, 9.753, 23.43], [3.303, 0.337, 14.852], [3.352, 7.176, 20.11], [8.312, 3.88, 17.093], [5.351, 0.505, 21.844], [10.598, 3.356, 23.852], [8.846, 9.752, 23.429], [7.094, 3.358, 23.853], [1.849, 3.029, 22.04], [1.848, 4.502, 23.429], [8.581, 10.743, 19.787], [3.598, 3.357, 23.854], [7.12, 6.788, 20.237], [6.925, 8.16, 18.673], [7.095, 1.919, 22.329], [10.686, 6.771, 20.213], [6.253, 1.284, 17.473], [8.849, 4.502, 23.429], [3.801, 7.962, 18.15], [7.23, 1.755, 20.186], [5.482, 5.224, 19.788], [10.597, 1.916, 22.328], [5.347, 5.753, 21.843], [10.193, 9.38, 19.465], [9.464, 4.048, 14.724], [2.194, 7.87, 13.88], [3.936, 0.821, 17.315], [0.642, 10.221, 17.147], [0.395, 7.572, 16.19], [4.287, 6.512, 15.541], [1.101, 9.915, 14.986], [4.732, 8.623, 14.728], [0.193, 5.617, 13.272], [5.507, 8.965, 17.241], [3.337, 9.718, 18.942], [7.256, 10.017, 11.843], [8.431, 1.754, 15.427], [6.004, 0.349, 14.826], [1.172, 3.518, 14.205], [1.512, 10.425, 19.742], [8.547, 6.575, 14.562], [4.148, 4.688, 16.62], [0.902, 7.389, 12.295], [0.477, 1.405, 13.834]]}, "run_times": ["melt and quench of 2 cells with the learned potential PET-MAD, 64 runs (164 atoms): 2,017 to 5,329 s each on 4 vCPUs (AMD EPYC, Intel Xeon).", "r²SCAN relaxation, 128 runs (164 atoms): 129 to 757 s each on 16 vCPUs (AMD EPYC, Intel Xeon).", "HSE06 single point, 4 runs (164 atoms): 446 to 732 s each on 16 vCPUs (AMD EPYC, Intel Xeon)."]}